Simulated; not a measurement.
{"formula": "Ti5VAu2", "space_group": "P-4m2", "property": "magnetic moments under pressure", "method": {"name": "r²SCAN, from cells of slightly less and more volume with the shape and atoms relaxed, at 0 K", "program": "dft", "known_error": "In our tests of r²SCAN on three strongly magnetic metals, the net moment's fall with pressure was within 12% of the measured one in two of them, but three times too small in YFe₂, and in 29 crystals whose d ln m/d ln V was 1 or more, another meta-GGA found no magnetic order in half, and typically differed by a factor of two in the rest."}, "notes": ["The values leave out spin–orbit coupling.", "The remaining notes are on the crystal's structure and ground state.", "r²SCAN can give a metal moments that are too large, or that the real one lacks, and can choose the wrong order."], "structure": {"cell": {"a": 5.044, "c": 5.088}, "sites": [["Ti", "1a", 0, 0, 0], ["Ti", "4k", 0.2473, 0.5, 0.258], ["V", "1d", 0, 0, 0.5], ["Au", "2g", 0, 0.5, 0.7579]], "relaxed_in": "r²SCAN", "starting_structure": "a calculated one from the Open Quantum Materials Database"}, "values": {"log_moment_slope_with_log_volume": 3.2, "hydrostatic_bulk_modulus_GPa": 144}, "ground_state": {"method": "r²SCAN", "program": "dft", "energy_above_hull_meV_per_atom": 0, "magnetic_order": "antiferromagnetic"}, "notes_on_the_results": {"notes": ["With 2% less and more volume (steps of 0.02 in ln V), and the shape and atoms relaxed, in the same magnetic order, the pressure changes by +3.01 and −2.76 GPa, which is a bulk modulus of 144 GPa. Each 1% of volume changes a by 0.32% and c by 0.35%.", "The integral of the spin density's size, which is 0.44 μB per atom, changes by −6.62% when squeezed and by +6.20% when stretched, so d ln m/d ln V is 3.20."]}, "run_times": {"this_property": ["r²SCAN relaxation in a fixed cell, 6 runs (16 atoms, 350 k-points, spin-polarised): from 74 s (4 steps) to 3.4 min (3 steps) on 16 vCPUs, summing to 13 min."]}}